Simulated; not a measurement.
{"material": "In(101) on WSi₂(001) (molybdenum disilicide structure)", "family": "metal films on silicides and a germanide", "design": {"metal": "In(101)", "substrate": "WSi2(001)"}, "interface": "In(101) on WSi₂(001) (molybdenum disilicide structure)", "metal_structure": "body-centred tetragonal", "model": "A clean film on a clean face, at 0 K. It is strained to a common cell with at least six of its atoms to a layer, and never to a smaller one or a multiple of that, even where the two lattices match, so it usually meets the face at many different sites. The work of adhesion is the work to part them, or twice the metal's surface energy if that is less. The contact angle follows from it by the Young–Dupré equation.", "method": "r²SCAN+rVV10 with PAW at 450 eV, in the DFT code. The learned potential PET-MAD searched for the face's reconstruction and the film's placing, and DFT relaxed the lowest that it found, with the ceramic's lower half held and the film's outer layers rigid. There is no dipole correction. Each material's crystal and surface energy, and an insulator's band edges, were calculated once beforehand, and aren't among this design's timed runs.", "check_against_measurements": {"summary": "No measurement of wetting was found for these crystals, so the values are unchecked. On insulating oxides and halides, the same method's changes were 0.73 J/m² off, against 0.84 for predicting none.", "properties": {}}, "work_of_adhesion_J_per_m2": 1.03, "work_to_part_J_per_m2": 1.78, "work_to_part_before_sides_relax_J_per_m2": 1.94, "work_to_part_by_PET_MAD_J_per_m2": 1.16, "contact_angle_degrees": 0, "metal_surface_energy_J_per_m2": 0.52, "ceramic_surface_energy_mean_of_both_faces_J_per_m2": 2.97, "first_layer_above_highest_ceramic_atom_angstrom": 2.31, "first_layer_to_nearest_ceramic_atom": {"In–Si": {"least_angstrom": 2.67, "mean_angstrom": 2.75}, "In–W": {"least_angstrom": 3.08, "mean_angstrom": 3.83}}, "in_the_top_angstrom_of_a_cell_of_the_bare_face": "1 Si", "area_angstrom2": 82.2, "film_principal_strains": [0.0271, -0.0639], "angle_as_laid_between_film_shortest_in_plane_bond_and_face_shortest_repeat_degrees": 45.0, "k_mesh": [3, 3, 1], "crystals": ["WSi₂ is indexed in I4/mmm, with a = 3.205 Å, c = 7.796 Å, as DFT relaxed it. It started from the Crystallography Open Database's entry 1532195, which PET-MAD relaxed first."], "structure_relaxed_by_PET_MAD": {"cell_angstrom": [[-6.411, 6.411, 0.0], [-3.205, -9.616, 0.0], [0.0, 0.0, 32.262]], "elements": ["Si", "Si", "Si", "Si", "Si", "Si", "Si", "Si", "W", "W", "W", "W", "W", "W", "W", "W", "Si", "Si", "Si", "Si", "Si", "Si", "Si", "Si", "Si", "Si", "Si", "Si", "Si", "Si", "Si", "Si", "W", "W", "W", "W", "W", "W", "W", "W", "Si", "Si", "Si", "Si", "Si", "Si", "Si", "Si", "Si", "Si", "Si", "Si", "Si", "Si", "Si", "Si", "W", "W", "W", "W", "W", "W", "W", "W", "Si", "Si", "Si", "Si", "Si", "Si", "Si", "Si", "In", "In", "In", "In", "In", "In", "In", "In", "In", "In", "In", "In", "In", "In", "In", "In", "In", "In", "In", "In", "In", "In", "In", "In", "In", "In", "In", "In", "In", "In", "In", "In", "In", "In", "In", "In"], "positions_angstrom": [[-4.808, -1.603, 5.5], [-4.808, 1.603, 5.5], [-4.808, 4.808, 5.5], [-1.603, -4.808, 5.5], [-1.603, -1.603, 5.5], [-1.603, 1.603, 5.5], [-4.808, -4.808, 5.5], [-8.014, -1.603, 5.5], [-6.411, -3.205, 6.761], [-6.411, 0.0, 6.761], [-6.411, 3.206, 6.761], [-3.206, -6.411, 6.761], [-3.206, -3.205, 6.761], [-3.206, 0.0, 6.761], [-3.206, 3.206, 6.761], [-0.0, 0.0, 6.761], [-4.808, -1.603, 8.028], [-4.808, 1.603, 8.028], [-4.808, 4.808, 8.028], [-8.014, 1.603, 8.028], [-1.603, -1.603, 8.028], [-1.603, 1.603, 8.028], [-4.808, -4.808, 8.028], [-8.014, -1.603, 8.028], [-6.411, -3.205, 9.328], [-6.411, 0.0, 9.328], [-6.411, 3.206, 9.328], [-3.205, -6.411, 9.328], [-3.205, -3.205, 9.328], [-3.205, 0.0, 9.328], [-3.205, 3.206, 9.328], [-0.0, 0.0, 9.328], [-4.808, -1.603, 10.631], [-4.808, 1.603, 10.631], [-4.808, 4.808, 10.631], [-1.603, -4.808, 10.631], [-1.603, -1.603, 10.631], [-1.603, 1.603, 10.631], [-4.808, -4.808, 10.631], [-8.014, -1.603, 10.631], [-6.408, -3.208, 11.923], [-6.413, -0.001, 11.922], [-6.408, 3.206, 11.918], [-3.207, -6.411, 11.929], [-3.205, -3.208, 11.925], [-3.204, 0.002, 11.924], [-3.2, 3.206, 11.929], [0.001, 0.003, 11.924], [-4.808, -1.606, 13.228], [-4.801, 1.605, 13.235], [-4.796, 4.807, 13.239], [-1.608, -4.815, 13.241], [-1.602, -1.6, 13.227], [-1.601, 1.612, 13.257], [-4.806, -4.821, 13.258], [-8.021, -1.602, 13.242], [-6.41, -3.208, 14.487], [-6.417, -0.008, 14.472], [-6.405, 3.215, 14.458], [-3.207, -6.409, 14.563], [-3.202, -3.2, 14.482], [-3.21, -0.006, 14.481], [-3.208, 3.202, 14.553], [0.002, 0.002, 14.488], [-4.807, -1.6, 15.778], [-4.865, 1.566, 15.783], [-4.836, 4.824, 15.805], [-1.542, -4.754, 15.797], [-1.592, -1.608, 15.779], [-1.594, 1.55, 15.82], [-4.826, -4.75, 15.822], [-7.973, -1.639, 15.805], [-9.44, 0.162, 17.674], [-8.328, 3.507, 18.248], [-11.141, -2.733, 18.405], [-7.261, -1.788, 18.502], [-6.194, 1.407, 18.314], [-8.66, -4.52, 18.508], [-11.466, 2.405, 18.531], [-10.69, 5.456, 18.398], [-12.988, -0.234, 17.755], [-9.006, 3.063, 21.248], [-7.905, 6.437, 21.434], [-9.974, -0.109, 20.684], [-6.868, 0.919, 21.299], [-5.856, 4.131, 21.316], [-7.917, -2.273, 21.406], [-11.079, 5.258, 21.41], [-10.046, 8.513, 20.894], [-12.159, 1.93, 21.436], [-10.339, 1.732, 24.062], [-9.27, 4.938, 24.062], [-11.407, -1.473, 24.062], [-8.202, -0.405, 24.062], [-7.133, 2.801, 24.062], [-9.27, -3.61, 24.062], [-12.476, 3.869, 24.062], [-11.407, 7.075, 24.062], [-13.544, 0.664, 24.062], [-8.42, 1.515, 26.762], [-7.351, 4.72, 26.762], [-9.488, -1.691, 26.762], [-6.282, -0.622, 26.762], [-5.214, 2.583, 26.762], [-7.351, -3.828, 26.762], [-10.556, 3.652, 26.762], [-9.488, 6.857, 26.762], [-11.625, 0.446, 26.762]]}, "structure_relaxed_by_DFT": {"cell_angstrom": [[-6.411, 6.411, 0.0], [-3.205, -9.616, 0.0], [0.0, 0.0, 32.262]], "elements": ["Si", "Si", "Si", "Si", "Si", "Si", "Si", "Si", "W", "W", "W", "W", "W", "W", "W", "W", "Si", "Si", "Si", "Si", "Si", "Si", "Si", "Si", "Si", "Si", "Si", "Si", "Si", "Si", "Si", "Si", "W", "W", "W", "W", "W", "W", "W", "W", "Si", "Si", "Si", "Si", "Si", "Si", "Si", "Si", "Si", "Si", "Si", "Si", "Si", "Si", "Si", "Si", "W", "W", "W", "W", "W", "W", "W", "W", "Si", "Si", "Si", "Si", "Si", "Si", "Si", "Si", "In", "In", "In", "In", "In", "In", "In", "In", "In", "In", "In", "In", "In", "In", "In", "In", "In", "In", "In", "In", "In", "In", "In", "In", "In", "In", "In", "In", "In", "In", "In", "In", "In", "In", "In", "In"], "positions_angstrom": [[-4.808, -1.603, 5.5], [-4.808, 1.603, 5.5], [-4.808, 4.808, 5.5], [-1.603, -4.808, 5.5], [-1.603, -1.603, 5.5], [-1.603, 1.603, 5.5], [-4.808, -4.808, 5.5], [-8.014, -1.603, 5.5], [-6.411, -3.205, 6.761], [-6.411, 0.0, 6.761], [-6.411, 3.206, 6.761], [-3.206, -6.411, 6.761], [-3.206, -3.205, 6.761], [-3.206, 0.0, 6.761], [-3.206, 3.206, 6.761], [-0.0, 0.0, 6.761], [-4.808, -1.603, 8.028], [-4.808, 1.603, 8.028], [-4.808, 4.808, 8.028], [-8.014, 1.603, 8.028], [-1.603, -1.603, 8.028], [-1.603, 1.603, 8.028], [-4.808, -4.808, 8.028], [-8.014, -1.603, 8.028], [-6.411, -3.205, 9.328], [-6.411, 0.0, 9.328], [-6.411, 3.206, 9.328], [-3.205, -6.411, 9.328], [-3.205, -3.205, 9.328], [-3.205, 0.0, 9.328], [-3.205, 3.206, 9.328], [0.0, 0.0, 9.328], [-4.808, -1.603, 10.631], [-4.808, 1.603, 10.631], [-4.808, 4.808, 10.631], [-1.603, -4.808, 10.631], [-1.603, -1.603, 10.631], [-1.603, 1.603, 10.631], [-4.808, -4.808, 10.631], [-8.014, -1.603, 10.631], [-6.41, -3.206, 11.935], [-6.412, -0.003, 11.926], [-6.412, 3.206, 11.923], [-3.208, -6.413, 11.933], [-3.207, -3.208, 11.933], [-3.206, 0.0, 11.929], [-3.206, 3.206, 11.933], [-0.001, -0.001, 11.928], [-4.804, -1.606, 13.24], [-4.812, 1.603, 13.229], [-4.806, 4.804, 13.238], [-1.606, -4.813, 13.234], [-1.61, -1.603, 13.228], [-1.602, 1.606, 13.244], [-4.807, -4.81, 13.259], [-8.015, -1.607, 13.24], [-6.406, -3.212, 14.515], [-6.422, -0.004, 14.49], [-6.416, 3.207, 14.466], [-3.214, -6.41, 14.595], [-3.184, -3.207, 14.529], [-3.206, 0.003, 14.49], [-3.215, 3.188, 14.575], [-0.008, -0.002, 14.493], [-4.794, -1.582, 15.79], [-4.872, 1.585, 15.772], [-4.848, 4.794, 15.793], [-1.564, -4.816, 15.787], [-1.587, -1.587, 15.78], [-1.592, 1.574, 15.805], [-4.834, -4.78, 15.822], [-7.993, -1.634, 15.796], [-9.57, 0.02, 17.671], [-8.578, 3.378, 17.997], [-11.221, -2.899, 18.212], [-7.323, -1.955, 18.381], [-6.352, 1.343, 18.122], [-8.854, -4.678, 18.371], [-11.521, 2.412, 18.43], [-10.795, 5.501, 18.344], [-13.028, -0.278, 17.707], [-8.894, 3.245, 21.076], [-7.886, 6.517, 21.233], [-9.828, -0.024, 20.763], [-6.795, 1.069, 21.109], [-5.763, 4.256, 21.236], [-7.82, -2.227, 21.275], [-11.093, 5.29, 21.279], [-10.048, 8.568, 20.688], [-12.084, 1.92, 21.298], [-10.272, 1.782, 23.854], [-9.203, 4.987, 23.854], [-11.34, -1.424, 23.854], [-8.135, -0.355, 23.854], [-7.066, 2.85, 23.854], [-9.203, -3.561, 23.854], [-12.409, 3.918, 23.854], [-11.34, 7.124, 23.854], [-13.477, 0.713, 23.854], [-8.353, 1.564, 26.553], [-7.284, 4.769, 26.553], [-9.421, -1.642, 26.553], [-6.216, -0.573, 26.553], [-5.147, 2.632, 26.553], [-7.284, -3.779, 26.553], [-10.49, 3.701, 26.553], [-9.421, 6.906, 26.553], [-11.558, 0.495, 26.553]]}, "work_of_adhesion_is_capped": "The calculated work to part is larger than the metal's own work of cohesion, so the work of adhesion is the latter. The work to part is the interface's, and a margin of under about 0.1 J/m² doesn't settle which would break first.", "run_times": ["search of a film's placings with PET-MAD (108 atoms): 66 s on 16 vCPUs (AMD EPYC).", "r²SCAN+rVV10 relaxation of a slab, 5 runs (36 to 108 atoms): 40 to 527 s each on 16 vCPUs (AMD EPYC, Intel Xeon)."]}